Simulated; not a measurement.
{"formula": "Al2SiO4(OH)2", "space_group": "Pnma", "property": "the elastic constants, and the bulk, shear and Young's moduli, in a hybrid", "method": {"name": "small strains in a hybrid, starting from the crystal as relaxed in r²SCANh", "program": "dft", "run_in": "r²SCANh", "in_general": "The crystal is strained slightly along each independent direction, in the hybrid that relaxed it and its own magnetic order. Each cell's atoms are relaxed on a coarse k-mesh, and r²SCAN's change of stress on a fine one corrects for that, except in a magnetic or correlated insulator, or where a strain nearly closes r²SCAN's gap. The moduli are Hill's means at 0 K. The DFT code relaxes the crystal and each strained cell's atoms, and gives the stresses. Our own scripts combine them and fit the constants.", "caveats": ["The real crystal has each H in one of two places at random. This is an ordered model of it."]}, "structure": {"cell": {"a": 8.935, "b": 8.507, "c": 4.659}, "sites": [["Al", "8d", 0.1299, 0.0808, 0.0951], ["H", "8d", 0.2224, 0.1357, 0.5521], ["Si", "4c", 0.4391, 0.25, 0.8983], ["O", "4c", 0.0299, 0.25, 0.2958], ["O", "4c", 0.2544, 0.25, 0.9318], ["O", "8d", 0.0079, 0.5952, 0.2122], ["O", "8d", 0.2484, 0.5623, 0.9067]], "relaxed_in": "r²SCANh", "starting_structure": "a calculated one from the Open Quantum Materials Database"}, "values": {"bulk_modulus_in_GPa": null, "shear_modulus_in_GPa": null, "Young's_modulus_in_GPa": null}, "notes_on_the_results": {"notes": ["There are no elastic constants in r²SCANh. The strained cells are first relaxed in r²SCAN, from r²SCANh's structure. There a strain of about 1% moves atoms by up to 0.70 Å, too far for the stresses to be taken as linear in it. So in that functional, and at that lattice, the crystal is very soft along that motion, or unstable. Atoms of the site H move furthest, one of them roughly along [110], under the strain ε₁ = −1%, ε₄ = −1.5% (x along a and y in the plane of a and b)."]}, "run_times": {"this_calculation": ["r²SCAN relaxation in a fixed cell for the elastic constants, 7 runs (44 atoms, 60 k-points): from 15 s (6 steps) to 87 s (12 steps) on 16 vCPUs, summing to 4.4 min."]}}